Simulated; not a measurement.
{"formula": "LiEuPSe4", "space_group": "Ama2", "property": "relaxed structure and formation energy", "method": {"name": "r²SCAN+rVV10", "program": "dft", "known_error": "On compounds with a large volume per atom in our tests, it missed measured formation enthalpies by 0.06 eV per atom and volumes by 1.7% on average. Its competing phases and elements may have used any of our builds. Put on one zero, their energies agreed within 0.13 meV per atom in nine of ten, but about one magnetic run in fifty ended in another state."}, "notes": ["A learned potential took the relaxation's first steps, and DFT finished it. No distortion of lower symmetry was looked for, except any that an order of spins or orbitals brings, so the crystal may be unstable against one.", "The hull is built from a list of measured and predicted phases of these elements, in the same method. Most of those were relaxed by a learned potential and then loosely by DFT, which in a few left the potential's cell as it was.", "A label such as Se1 counts that element's sites, in the structure's order.", "A real form can lie above another if it is made at high pressure or temperature. DFT can also misrank two forms, as r²SCAN puts rutile above anatase, and hcp Co above bcc.", "r²SCAN can make the volume of a compound of divalent Eu 5% too small.", "Its gap is called direct or indirect in the zone of the magnetic cell, which is twice as large as the crystal's primitive cell and folds its bands. r²SCAN puts europium's filled 4f states too high, so the real gap may be much wider than r²SCAN's.", "r²SCAN+rVV10 can choose the wrong magnetic order, or give one to a crystal that really has none."], "structure": {"cell": {"a": 9.756, "b": 9.84, "c": 7.331}, "sites": [["Li", "4a", 0, 0, 0], ["Eu", "4a", 0, 0, 0.4737], ["P", "4b", 0.25, 0.2097, 0.9842], ["Se", "4b", 0.25, 0.0231, 0.1605], ["Se", "4b", 0.25, 0.3909, 0.1619], ["Se", "8c", 0.0594, 0.209, 0.8175]], "relaxed_in": "r²SCAN+rVV10", "before_relaxation": {"source": "a calculated one from the Materials Project", "space_group": "Ama2", "cell": {"a": 9.713, "b": 10.012, "c": 7.593}, "sites": [["Li", "4a", 0, 0, 0], ["Eu", "4a", 0, 0, 0.4746], ["P", "4b", 0.25, 0.2159, 0.9989], ["Se", "4b", 0.25, 0.0291, 0.1695], ["Se", "4b", 0.25, 0.3995, 0.1691], ["Se", "8c", 0.0569, 0.213, 0.8348]]}}, "values": {"formation_energy_eV_per_atom": -1.049, "energy_above_hull_meV_per_atom": 70, "cohesive_energy_eV_per_atom": 3.67, "band_gap_eV": 0.12, "gap_is_direct": true, "least_direct_gap_eV": 0.12, "density_g_per_cm3": 4.77, "volume_Å3_per_atom": 25.14, "magnetic_order": "antiferromagnetic", "kind_of_order_is_decided_in_this_method": true, "net_moment_μB_per_formula_unit": 0.0, "dimensions_of_bonding": 3, "is_polar": true, "nearest_neighbours_Å": {"P–Se": 2.21, "Li–Se": 2.52, "Eu–Se": 3.0}, "neighbours": {"Li": "4 Se (2 at 2.52 and 2 at 2.72 Å) and 1 Eu at 3.47 Å [LiSe₄, with angles of 87, 116, 120 and 129°]", "Eu": "8 Se at 3.00 to 3.36 Å and 1 Li at 3.47 Å", "P": "4 Se (1 at 2.21, 2 at 2.23 and 1 at 2.24 Å)", "Se1": "1 P at 2.24 Å, 2 Li at 2.72 Å and 2 Eu at 3.36 Å", "Se2": "1 P at 2.21 Å and 2 Eu at 3.00 Å", "Se3": "1 P at 2.23 Å, 1 Li at 2.52 Å and 2 Eu at 3.14 and 3.30 Å"}, "shortest_distances_of_other_pairs_Å": {"Eu–P": 3.76}, "lowest_mixture_of_other_formulas": [{"formula": "Li4P2Se6", "space_group": "P-3m1", "share_of_atoms": 0.429, "formation_energy_eV_per_atom": -0.858, "structure_is_by_analogy": true}, {"formula": "EuPSe3", "space_group": "P2_1/c", "share_of_atoms": 0.357, "formation_energy_eV_per_atom": -1.113, "structure_is_from": "the Materials Project"}, {"formula": "EuSe2", "space_group": "P2_1", "share_of_atoms": 0.214, "formation_energy_eV_per_atom": -1.651, "structure_is_by_analogy": true}], "energy_above_that_mixture_meV_per_atom": 70}, "measured": ["The measured optical gap is 2 eV, at an unstated temperature, taken here to be of the form with space group Ama2 (Aitken et al., Inorganic Chemistry, 2000).", "Measured: band gap 2.0 eV.", "Measured: optical gap 2.0 eV (at an unstated temperature)."], "notes_on_the_results": {"notes": ["Through its 4 Se, Li shares edges with 2 Eu and 2 P, and corners with 2 Li (Li–Se–Li 128°) and 4 Eu. Through its 8 Se, Eu shares edges with 2 Li, 2 Eu and 2 P, and corners with 4 Li, 4 Eu and 4 P. Through its 4 Se, P shares edges with 2 Li and 2 Eu, and corners with 4 Eu.", "The formation energy is relative to bcc Li, distorted bcc Eu (antiferromagnetic in r²SCAN+rVV10), black P (measured enthalpies usually start from red P or else from white P, which lies higher) and trigonal Se.", "Another structure of this formula, one built by analogy with a form of LiEuPS₄, in space group I4_1/acd, lies 42 meV per atom below the crystal. That structure has a formation energy of −1.091 eV per atom and 25.9 Å³ per atom, and is listed with 56 atoms in its primitive cell. On its own mesh of k-points, that structure's gap is 0.3 eV in r²SCAN+rVV10 (a full calculation may find another magnetic order, and a gap that differs by about 1 eV).", "The relaxed crystal is itself among the listed phases, one from the Materials Project, and the Materials Project or the COD lists a sample in its space group."]}, "run_times": {"relaxation_and_ground_state": ["r²SCAN+rVV10 single point (14 atoms, 32 k-points, spin-polarised): 30 s on 4 vCPUs (AMD EPYC).", "r²SCAN+rVV10 single point, 12 runs (spin-polarised): from 18 s (14 atoms, 144 k-points, light settings) to 63 s (28 atoms, 128 k-points) on 16 vCPUs (AMD EPYC), summing to 8.1 min.", "r²SCAN+rVV10 relaxation (14 atoms, 108 k-points, spin-polarised, 6 steps): 46 s on 16 vCPUs (AMD EPYC).", "r²SCAN+rVV10 single point with band energies, 2 runs (28 atoms, 128 k-points, spin-polarised): 79 s (bands at 8 k-points) and 3.2 min (bands at 55 k-points) on 16 vCPUs (AMD EPYC).", "Together these used 3.6 vCPU-hours."]}}